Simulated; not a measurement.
{"formula": "NdFe2Si2", "space_group": "I4/mmm", "property": "surface energy and work function", "of": {"face": "(1 0 3)", "termination": "Fe, with Si at 0.27 Å beneath it as cut"}, "method": {"name": "r²SCAN on a slab", "program": "our DFT code", "known_error": "In our r²SCAN tests on four faces of Fe and Ni, work functions were 0.25 to 1.0 eV too low, and Fe's mean surface energy matched measurement; other magnets' are untested."}, "notes": ["The slab was started in the crystal's magnetic order, and no other was tried at the face.", "The surface stress is rough: in our test on one face of a metal, it went from 0.8 to 1.9 N/m with the mesh and the thickness.", "The moments are sizes, for each element's outermost atoms, however deep those lie. Each is within a sphere whose radius is about 0.4 of its atom's shortest bond, so a change in that bond at the face changes the value by that alone.", "The slab is bare and stoichiometric. A learned potential (PET-OMat) chose its cut and starting positions, from which r²SCAN relaxed it. A reconstruction may have been missed, and no other thickness was tried.", "The remaining notes are on the crystal's structure and ground state.", "Nd is calculated as trivalent, with its 4f electrons held in the core, so their moment and levels are left out. Its PAW file is pslibrary's, regenerated with an added f projector that was set by agreement with VASP.", "r²SCAN can give a metal moments that are too large, or that the real one lacks, and can choose the wrong order."], "structure": {"cell": {"a": 3.958, "c": 10.526}, "sites": [["Nd", "2a", 0, 0, 0], ["Fe", "4d", 0, 0.5, 0.25], ["Si", "4e", 0, 0, 0.3821]], "relaxed_in": "r²SCAN", "starting_structure": "a calculated one from the Materials Project", "slab": {"atoms": 25, "thickness_A": 13.1, "surface_cell": {"a": 3.96, "b": 8.18, "gamma": 104.0}}}, "values": {"surface_energy_J_per_m2": 1.47, "work_function_eV": 3.72, "tensile_surface_stress_averaged_over_directions_N_per_m": 0.5, "outer_atoms_move_out_from_slab_middle_A": {"Fe": -0.39}, "moment_within_spheres_of_topmost_atoms_μB": {"Fe": 2.6}, "their_moment_within_spheres_in_the_crystal_μB": {"Fe": 2.66}}, "ground_state": {"method": "r²SCAN", "program": "our DFT code", "energy_above_hull_meV_per_atom": 0, "magnetic_order_without_4f_moments": "ferromagnetic"}, "notes_on_the_results": {"notes": ["The cut breaks 19.1 Nd–Fe (3.29 Å), 12.7 Nd–Si (3.06 Å), 6.4 Fe–Fe (2.80 Å), 6.4 Fe–Si (2.42 Å) and 3.2 Si–Si (2.48 Å) bonds per nm², for the two new faces together."]}, "run_times": {"this_property": ["The learned potential PET-OMat, first guess at the structure, which DFT may not use (5 atoms): 12 s on 4 vCPUs (AMD EPYC).", "The learned potential PET-OMat, screening and relaxations of candidate slabs, 3 runs (at most 96 atoms): from 33 s (1 face) to 2.5 min (13 faces) on 16 vCPUs (AMD EPYC), summing to 4.0 min.", "Our DFT code, r²SCAN relaxation in a fixed cell, 5 runs (spin-polarised, cell with vacuum): from 34 s (15 atoms, 100 k-points, 5 steps) to 2.6 min (30 atoms, 40 k-points, 6 steps) on 16 vCPUs (AMD EPYC), summing to 7.2 min.", "Our DFT code, r²SCAN single point, 9 runs (spin-polarised): from 20 s (10 atoms, 1,300 k-points) to 2.6 min (30 atoms, 70 k-points, cell with vacuum) on 16 vCPUs (AMD EPYC), summing to 10 min.", "Our DFT code, r²SCAN single point (5 atoms, 2,450 k-points, spin-polarised): 1.9 min on 4 vCPUs (AMD EPYC).", "Together these used 5.9 vCPU-hours.", "These runs were for 5 cuts of its faces together."]}}